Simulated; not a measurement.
{"formula": "SrGe2P2", "space_group": "P4_2mc", "property": "band gap under pressure", "method": {"name": "r²SCAN, from cells of slightly less and more volume with the shape and atoms relaxed, at 0 K", "program": "dft", "known_error": "In our tests of r²SCAN on nine mostly stiff crystals without moments, the gap's dE/d ln V was on average 1.0 eV from the measured one and its dE/dP 7 meV per GPa, though a soft crystal's error per GPa can be many times that."}, "caution": "Some of these results are doubtful; see the notes after them.", "structure": {"cell": {"a": 7.532, "c": 8.321}, "sites": [["Sr", "2a", 0, 0, 0], ["Sr", "2c", 0, 0.5, 0.0297], ["Ge", "4e", 0.1655, 0.5, 0.6195], ["Ge", "4e", 0.3301, 0.5, 0.3674], ["P", "8f", 0.2302, 0.2433, 0.7603]], "relaxed_in": "r²SCAN", "starting_structure": "a guess, made by putting other elements into another crystal's structure, and relaxing or resizing it with learned potentials"}, "values": {"gap_slope_with_pressure_meV_per_GPa": null, "gap_slope_with_log_volume_eV": null, "least_direct_gap_slope_with_log_volume_eV": 3.26, "hydrostatic_bulk_modulus_GPa": 55.9}, "ground_state": {"method": "r²SCAN", "program": "dft", "energy_above_hull_meV_per_atom": 21, "band_gap_eV": 0.75, "magnetic_order": "none"}, "notes_on_the_results": {"notes": ["With 2% less and more volume (steps of 0.02 in ln V), and the shape and atoms relaxed, the pressure changes by +1.17 and −1.07 GPa, which is a bulk modulus of 55.9 GPa. Each 1% of volume changes a by 0.32% and c by 0.37%.", "The r²SCAN gap changes by −33 meV when squeezed and by +21 meV when stretched. Those make no single slope, as the bottom of the conduction bands moves to another k-point when squeezed. The squeezed side alone gives a dE/d ln V of 1.64 eV and the stretched side 1.03, and neither counts as a result.", "The least direct gap changes by −66 meV when squeezed and by +64 meV when stretched, so its dE/d ln V is 3.26 eV and its dE/dP is −58.4 meV per GPa.", "The remaining notes are on the crystal's structure and ground state.", "At its size, the gap in r²SCAN is typically 20 to 40% too narrow, by our tests, and can be under half the real one."]}, "run_times": {"this_property": ["r²SCAN relaxation in a fixed cell, 5 runs (20 atoms, 5×5×5 k-mesh): from 24 s (1 step) to 43 s (5 steps) on 16 vCPUs (Intel Xeon), summing to 2.8 min.", "r²SCAN single point with band energies, 3 runs (20 atoms, bands at 23 k-points): from 20 s (54 k-points) to 33 s (48 k-points) on 16 vCPUs (Intel Xeon), summing to 73 s.", "Together these used 64 vCPU-minutes."]}}